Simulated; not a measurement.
{"what": "Modifying a surface, as before an etch: added Br, on bare Ir(100)", "coverage": "8 Br atoms in the cell, which is 6.8 per nm², or 1/2 for each (1×1) cell of the unreconstructed face", "series": "The coverage changes, through 1, 4, 8, 12 and 16 in the cell.", "method": "Plane-wave PAW DFT in our DFT code, with a smooth cutoff centred on 570 eV, a Γ-centred 3×3 mesh, a dipole correction, and Gaussian smearing of 0.2 eV, extrapolated to zero. Slabs and gases were relaxed in r²SCAN+rVV10. RPBE and rev-vdW-DF2 are single points on the r²SCAN+rVV10 structures and lattice, and of those only rev-vdW-DF2 has dispersion. The cell keeps the untreated lattice, so a modified layer can be strained. Energies have no zero-point, thermal or spin–orbit terms, and none is a barrier. Each slab's energy had a search for lower electronic states, spin-polarised ones included. Each gas is the lowest of a few shapes, in each functional's own lowest spin, which needn't be the measured ground state.", "starting_surface": "Ir₈₀, over 117.6 Å². The slab was cut from the bulk crystal, with 5 atomic layers. The lowest 2 are held at the bulk's places. It lacks any reconstruction that needs a larger cell or another number of atoms, which the real clean face can have.", "search": "Basin hopping with short anneals, on the learned potentials PET-MAD-XS and PET-MAD-S (1.6), which have no spin, tried 17,715 structures, with the added atoms on the surface, in its bonds and beneath it. The lowest structures at a lower coverage (repeated at other sites) and with other added elements were also tried here, first on a learned potential. The surface's own atoms could move, but none was added or lost. A structure didn't count if a molecule had come off, if two like added atoms had bonded, if one lay among the held atoms, or if it stood over 6 Å above the starting top. DFT calculated 16 of them and relaxed 2, with PET-MAD-S choosing the optimiser's steps. DFT ranked them without spin, apart from the few that had a search for lower states, and then tried 2 of the others again with spin. The lowest in this cell needn't be the real surface's form, nor one that it can reach.", "known_errors": "This kind's check against measurements passed for structures, and missed for energies and levels. In r²SCAN+rVV10, 25 bond lengths of adatoms on metals, Si and Ge were off by a mean 1.3% (0.03 Å), and the commonest site was right in all 30 layers, though for I on Ni(100) the lowest structure was a rebuilt one, and not the measured overlayer. It overbound H, O, Cl and I on metals by a mean 12% of the bond to the free atom (0.41 eV in 14 cases, against a mark of 8%), and by 28% in the four with a halogen. On those 14, rev-vdW-DF2 erred by 12% and RPBE by 5%. They take the lowest calculated coverage, which can be below the measured one. In r²SCAN+rVV10, eight changes of a work function, ionisation energy or electron affinity were off by a mean 38% (0.51 eV, against a mark of 25%), and 11 of 12 measured signs were right. The largest error was 87% (2.6 eV), for O on diamond, where the search found a rebuilt layer that the real surface needn't have. Against nine measured enthalpies of reactions among main-group gases, the bare electronic energies were off by a mean 2% (0.16 eV) in r²SCAN+rVV10, 8% in RPBE, 5% in rev-vdW-DF2 and 2% in HSE06. Against four of tungsten's fluorides, which also lack spin–orbit coupling, r²SCAN+rVV10 overbound by a mean 7% (0.9 eV). Removal energies haven't been checked against measurements, and aren't etch rates. They can jump by several eV between coverages, with how well the hole heals. Of about 1,600 whose remaining atoms another calculation also reached, a fifth were over 10% lower with the rest in its lowest known form. RPBE's removal energies can be far below the others'. In one test each on Si, TiN and HfO₂, relaxing the slabs in RPBE at its own volume raised them by 1, 5 and 19% (up to 0.65 eV), which closed under a fifth of that difference. A second search, twice as hard and from another seed, ended over 0.05 eV a cell above or below the first in 3 of 78 plain overlayers, and in 33 of 76 rebuilt layers. Those 33 differed by a median 3% of the mean reaction energy (0.04 eV), and four by over 10%. On the same structures and one k-point, VASP differed from our DFT code by a mean 0.7% in both 173 reaction energies (0.01 eV) and 100 removal energies (0.03 eV).", "lowest_structure_in_r²SCAN+rVV10": "The added atoms lie on the surface, and break none of its back bonds.", "reaction_energies_eV (negative is downhill)": [{"reaction": "1/2 Br₂(g) → Br(surface)", "mean_from_the_starting_surface": {"r²SCAN+rVV10": -2.22, "RPBE": -1.39, "rev-vdW-DF2": -1.95}, "methods_on_its_sign": "they agree", "mean_from_4_to_8_in_the_cell": {"r²SCAN+rVV10": -2.14, "RPBE": -1.29, "rev-vdW-DF2": -1.89}}, {"reaction": "Br(g) → Br(surface)", "mean_from_the_starting_surface": {"r²SCAN+rVV10": -3.39, "RPBE": -2.5, "rev-vdW-DF2": -3.19}, "methods_on_its_sign": "they agree"}, {"reaction": "HBr(g) → Br(surface) + 1/2 H₂(g)", "mean_from_the_starting_surface": {"r²SCAN+rVV10": -1.7, "RPBE": -0.91, "rev-vdW-DF2": -1.51}, "methods_on_its_sign": "they agree"}], "taking_off_an_atom": {"about": "The energy to take one atom of the surface into the gas, alone or with ligands from within 5 Å. PET-MAD-S ranked up to 12 unlike atoms that have enough within that reach, mostly with only their own and the nearest others, and DFT relaxed what the easiest of those left behind. That had no further search, so each value is an upper bound on its reaction's energy in this cell. A lone atom was taken from a modified site. Bonds and moves are net changes, since a like atom can drop into the hole. Only these products were tried.", "from_this_surface": [{"leaves_as": "Ir(g)", "its_unpaired_electrons_in_r²SCAN+rVV10": 3, "energy_eV": {"r²SCAN+rVV10": 7.97, "RPBE": 6.76, "rev-vdW-DF2": 8.09}, "methods_on_the_sign": "they agree", "bonds_cut": {"Ir–Ir": 8, "Ir–Br": 1}, "net_bonds_gained_by_the_rest": {"Ir–Br": 1}, "atoms_tried": 1, "largest_move_of_the_rest_Å": 1.08}, {"leaves_as": "IrBr₃(g)", "its_unpaired_electrons_in_r²SCAN+rVV10": 2, "energy_eV": {"r²SCAN+rVV10": 8.43, "RPBE": 5.22, "rev-vdW-DF2": 7.85}, "methods_on_the_sign": "they agree", "bonds_cut": {"Ir–Ir": 8, "Ir–Br": 5}, "its_ligands": "It had 1 of its 3 ligands, and took 2 from other atoms.", "atoms_tried": 1, "largest_move_of_the_rest_Å": 0.18}], "from_the_starting_surface": [{"leaves_as": "Ir(g)", "its_unpaired_electrons_in_r²SCAN+rVV10": 3, "energy_eV": {"r²SCAN+rVV10": 8.32, "RPBE": 7.08, "rev-vdW-DF2": 8.44}, "methods_on_the_sign": "they agree", "bonds_cut": {"Ir–Ir": 8}, "atoms_tried": 1, "largest_move_of_the_rest_Å": 0.06}]}, "the_modified_layer": {"about": "All in r²SCAN+rVV10, as means over each group. For the surface's own atoms, two numbers are the values before and after the modification. Bonds are judged by distance. A back bond joins two of the starting surface's atoms, other than H and terminal groups, and counts as broken once it's 25% longer or another atom has gone into it. ICOHP (more negative for a stronger covalent bond, and not a bond energy) and the bond order ICOBI come from our DFT code's own, still provisional projection, and compare only between bonds of the same elements. Bader's charges are left out where their basins are in doubt. Löwdin's depend on the projection, and show only trends.", "added_atoms": [{"atoms": "8 Br, bonded to 2 Ir", "height_over_those_Å": 2.11, "Bader_charge_e": -0.26, "Löwdin_charge_e": -0.17, "Br–Ir": {"length_Å": 2.526, "ICOHP_eV": -2.26, "ICOBI": 0.36}}], "lowest_and_highest_added_atom_over_the_starting_top_Å": [2.14, 2.14], "mean_distance_to_the_nearest_like_added_atom_Å": {"Br": 3.83}, "the_surface's_atoms": [{"atoms": "16 Ir, bonded to 1 Br of the added atoms", "rise_Å": 0.03, "Bader_charge_e": [-0.06, 0.09], "change_of_Löwdin_charge_e": 0.11, "back_bonds_an_atom": {"before": 8.0, "kept": 8.0}, "kept_back_bonds": {"to": "Ir", "length_Å": [2.673, 2.684], "ICOHP_eV": [-1.62, -1.54], "ICOBI": [0.297, 0.278]}}], "broken_back_bonds_in_the_cell": 0}, "levels_eV": {"work_function_before_and_after": {"r²SCAN+rVV10": [5.73, 5.09], "RPBE": [5.4, 4.78], "rev-vdW-DF2": [5.8, 5.08]}, "its_change": {"r²SCAN+rVV10": -0.65, "RPBE": -0.62, "rev-vdW-DF2": -0.72}}, "other_structures": {"others_that_r²SCAN+rVV10_relaxed_to_within_0.01_to_0.2_eV_a_cell": 0, "some_with_other_sites_or_bonds (which needn't be the next lowest)": [{"r²SCAN+rVV10_energy_above_this_one_eV_a_cell": 1.34, "added_atoms": "7 Br bonded to 2 Ir; 1 Br bonded to 1 Ir. Broken bonds of the surface's own: 7. New ones: 3."}]}, "structure": {"about": "Relaxed in r²SCAN+rVV10, in Cartesian Å, and without its 32 deepest atoms.", "cell": [[10.844, 0.0, 0.0], [0.0, 10.844, 0.0], [0.0, 0.0, 27.0]], "added": ["Br 9.49 0.00 11.73", "Br 6.78 2.71 11.73", "Br 4.07 5.42 11.73", "Br 0.00 4.07 11.73", "Br 1.36 8.13 11.73", "Br 2.71 1.36 11.73", "Br 5.42 9.49 11.73", "Br 8.13 6.78 11.73"], "others": ["Ir 6.78 4.10 9.62", "Ir 9.49 1.39 9.62", "Ir 9.46 4.06 9.62", "Ir 1.36 9.52 9.62", "Ir 1.32 1.35 9.62", "Ir 6.81 9.49 9.62", "Ir 6.77 1.32 9.62", "Ir 9.52 6.78 9.62", "Ir 9.48 9.46 9.62", "Ir 1.39 4.07 9.62", "Ir 4.07 6.81 9.62", "Ir 4.03 9.48 9.62", "Ir 4.10 1.36 9.62", "Ir 4.06 4.03 9.62", "Ir 6.74 6.77 9.62", "Ir 1.35 6.74 9.62", "Ir 5.44 5.41 7.78", "Ir 5.41 0.02 7.78", "Ir 8.12 8.15 7.78", "Ir 8.15 2.70 7.78", "Ir 10.83 5.44 7.78", "Ir 0.02 10.83 7.78", "Ir 0.02 2.69 7.78", "Ir 2.73 8.12 7.78", "Ir 2.70 2.73 7.78", "Ir 5.44 8.11 7.78", "Ir 5.40 2.73 7.78", "Ir 8.15 5.40 7.78", "Ir 8.11 0.02 7.78", "Ir 10.82 8.15 7.78", "Ir 2.69 5.44 7.78", "Ir 2.73 10.82 7.78", "Ir 6.77 6.78 5.84", "Ir 9.50 6.78 5.84", "Ir 1.36 6.77 5.84", "Ir 4.07 4.06 5.84", "Ir 4.07 6.79 5.84", "Ir 4.06 9.49 5.84", "Ir 4.08 1.36 5.84", "Ir 6.78 4.08 5.84", "Ir 6.79 9.49 5.84", "Ir 6.78 1.35 5.84", "Ir 9.48 4.07 5.84", "Ir 9.49 9.48 5.84", "Ir 9.49 1.36 5.84", "Ir 1.36 4.07 5.84", "Ir 1.36 9.50 5.84", "Ir 1.35 1.35 5.84"]}, "run_times": ["r²SCAN+rVV10 relaxation of the starting surface in our DFT code, with other functionals' single points (80 atoms): 6,289 s on 16 vCPUs (Intel Xeon).", "r²SCAN+rVV10 relaxations of a gas in our DFT code, with other functionals' single points, 6 runs (1 to 4 atoms): 29 to 2,456 s each on 8 vCPUs (AMD EPYC).", "relaxations with the treatment undone, on the learned potential PET-MAD-S (1.6): 22 s on 32 vCPUs (AMD EPYC 9755).", "r²SCAN+rVV10 relaxations of the surfaces that products leave behind, in our DFT code, with other functionals' single points, 2 runs (79 to 87 atoms): 1,375 to 2,793 s each on 32 vCPUs (AMD EPYC, Intel Xeon).", "basin hopping on the learned potentials PET-MAD-XS and PET-MAD-S (1.6), 2 runs (88 atoms): 1,173 to 1,342 s each on 16 vCPUs (AMD EPYC, Intel Xeon).", "r²SCAN+rVV10 relaxations of a coverage's candidates in our DFT code, with other functionals' single points, 2 runs (88 atoms): 2,910 to 3,503 s each on 32 vCPUs (Intel Xeon).", "relaxations with a learned potential, and not DFT, 2 runs (88 atoms): 1 s each on one shared H100."]}